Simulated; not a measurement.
{"material": "A free film of α-PbO₂-type (Pbcn) GeO2 with (100) faces, 4 layers of cations thick, at its crystal's own lattice, bare", "series": ["A free film of a compound in the phase α-PbO₂-type (Pbcn) with (100) faces, 4 layers of cations thick, at its crystal's own lattice, bare. What changes is the compound.", "A free film of α-PbO₂-type (Pbcn) GeO2 with (100) faces, at its crystal's own lattice, bare. What changes is the thickness."], "method": "Plane-wave PAW DFT in VASP 6.6.1, with static nuclei and a 600 eV cutoff, on a neutral periodic film of Ge8O16 with 14 Å of vacuum and a dipole correction. It was cut from the crystal's r²SCAN+rVV10 structure (indexed on a cell of 4.305, 5.324 and 4.773 Å at 90.0°, 90.0° and 90.0°), with a face of 4.773 × 5.324 Å at 90.0°. Energies are on a 2×3 k-mesh that is shifted off Γ. Levels are on a 4×4 one with Γ, which can miss a band's edge, and so are HSE06's energies, as differences from r²SCAN+rVV10's. One-shot HSE06 is HSE06's energy and levels on r²SCAN+rVV10's orbitals, without self-consistency. There is no vibrational energy, substrate or electrode. The learned potential PET-MAD, with an electrostatic term of ours, relaxed 173 arrangements of a face on 1 cut between the layers of cations, with the inside held, and then 10 whole films. With its steps, r²SCAN+rVV10 relaxed 1 structure. No larger cell was searched, and no other phase unless the film fell into it. Every atom was free, with no symmetry. The other functionals' values are single points on that structure and on its crystal's. By our own marks, a film keeps its phase if at most a twentieth of its middle layers' bonds break, as few are new, and as vectors they lie within 0.35 Å of the crystal's on average. A bond that moves by over 1.2 Å counts as broken.", "known_errors": ["r²SCAN+rVV10's bare surface energies, as means over Wulff shapes, against 17 measured on oxides, nearly all by calorimetry on powders: 28% off on average (our mark is 25%), and 7 are too large in size; the changes between them are 79% off (mark 50%), and 37 of 49 go the right way. This missed our marks. The measurements disagree too: monoclinic ZrO2 has 3.45 J/m² by its heat of solution (Radha et al., 2009), and 1.93 by that of adsorbing water (Drazin and Castro, 2015).", "r²SCAN+rVV10's shifts of the outer atoms, against 18 from diffraction on TiO2, Al2O3, MgO and ZnO: 64% off on average (our mark is 40%), and 12 are too large in size; 16 of 18 have the right sign. This missed our marks.", "The crystals' ionisation energies in HSE06, one-shot or self-consistent, against 9 from photoemission on oxides and GaN: 7% off on average (our mark is 10%), and 3 are too large in size; the changes between them are 71% off (mark 50%), and 24 of 27 go the right way. This missed our marks.", "A search with twice the effort, from another seed, found a lower form, by over 0.02 J/m², in 0 of 40 bare films that keep their phase. The largest gain was 0.00 J/m², or 0% of their mean surface energy.", "The records give the forms so found, but a film with no such start may have missed as much.", "In PBEsol, Quantum ESPRESSO's energies for each area differ from VASP's by 1.1% on average, in 82 of our bare films.", "On average over the 15 of our bare GeO2 films that had both, one-shot HSE06 differs from self-consistent HSE06 by 0.5% in the energy for each area, +0.01 eV (+0.1%) in the ionisation energy and -0.02 eV (-0.6%) in the gap."], "thickness_at_the_crystal's_density_nm": 0.86, "r²SCAN+rVV10_phase": "Of the 36 bonds that its middle has as cut, it has broken 0, and it has made 0 new. As vectors they lie 0.13 Å from the crystal's. The coordination there is 5.9. So it keeps its phase.", "energies": {"about": "The film's energy over that of its crystal, for the area of its two faces, so it's their mean.", "surface_energy_J_per_m2": {"r²SCAN+rVV10": 2.097, "r²SCAN": 1.813, "PBEsol": 1.631, "LDA": 1.915, "one-shot HSE06": 1.64, "spread_as_percent_of_the_main_value": 22}, "the_compound's_usual_phase": "rutile (P4₂/mnm)", "the_film's_energy_over_that_phase's_crystal_meV_per_cation": {"r²SCAN+rVV10": 931.2, "r²SCAN": 827.5, "PBEsol": 744.8, "LDA": 850.5, "one-shot HSE06": 765.2}, "its_own_crystal's_part_of_that_meV_per_cation": {"r²SCAN+rVV10": 99.7, "r²SCAN": 108.8, "PBEsol": 98.0, "LDA": 91.3, "one-shot HSE06": 115.0}}, "r²SCAN+rVV10_stress": {"about": "The film's stress beyond its crystal's, as the mean of its two faces. It's positive where a face would shrink, and x is along the cell's first axis.", "surface_stress_N_per_m": {"xx": -4.41, "yy": -1.79, "xy": 0.0}}, "levels_eV": {"the_top's_vacuum_over_the_bottom's": {"r²SCAN+rVV10": 0.0, "r²SCAN": 0.0, "PBEsol": 0.0, "LDA": 0.0}, "about_the_edges": "Against the vacuum beside each face. The film's own edges are its last filled and first empty levels, wherever in the film they lie. The crystal's edges are those of the bulk, placed by the mean potential at the middle layers' cations, so they leave out surface states and confinement.", "the_film's_own_edges": {"r²SCAN+rVV10": {"top": {"ionisation_energy": 8.78, "electron_affinity": 6.32}, "bottom": {"ionisation_energy": 8.79, "electron_affinity": 6.32}, "gap": 2.46}, "one-shot HSE06": {"top": {"ionisation_energy": 9.65, "electron_affinity": 6.01}, "bottom": {"ionisation_energy": 9.65, "electron_affinity": 6.01}, "gap": 3.64}}, "the_crystal's_edges": {"r²SCAN+rVV10": {"top": {"ionisation_energy": 9.24, "electron_affinity": 6.46}, "bottom": {"ionisation_energy": 9.24, "electron_affinity": 6.46}, "gap": 2.78}, "one-shot HSE06": {"top": {"ionisation_energy": 10.07, "electron_affinity": 6.14}, "bottom": {"ionisation_energy": 10.08, "electron_affinity": 6.14}, "gap": 3.94}}}, "r²SCAN+rVV10_structure": {"about": "Coordinations are Hoppe's effective ones, with their weighted bond lengths. An anion's charge is Bader's, with its hydrogens'. A face's anions are those down to 1.2 Å under its outer layer of cations.", "space_group_within_0.05_A": "Pca2_1", "its_cut_leaves_two_like_faces": true, "the_crystal": {"coordination": 6.0, "bond_A": 1.89, "bader_charge_e": 2.59, "anions": ["8 O on 3 cations at 1.89 Å, -1.29 e"]}, "layers_of_cations_from_the_top": {"coordination": [4.8, 5.9, 5.9, 4.8], "bond_A": [1.837, 1.886, 1.886, 1.837], "bader_charge_e": [2.46, 2.58, 2.58, 2.46]}, "spacings_between_them_A": [2.119, 2.142, 2.119], "their_changes_from_the_crystal's_percent": [-1.5, -0.5, -1.6], "each_face's_anions_and_any_foreign_ones_inside": {"top": ["2 O on 2 cations at 1.79 Å, -1.16 e", "4 O on 3 cations at 1.89 Å, -1.29 e"], "bottom": ["2 O on 2 cations at 1.79 Å, -1.16 e", "4 O on 3 cations at 1.89 Å, -1.29 e"]}, "cell_A": [[4.773, 0.0, 0.0], [0.0, 5.324, 0.0], [0.0, 0.0, 22.5]], "fractional_positions": {"O": "0.5596 0.4031 0.6881; 0.0596 0.5942 0.6881; 0.4249 0.6312 0.5965; 0.9249 0.3660 0.5965; 0.9137 0.8804 0.5943; 0.4137 0.1168 0.5943; 0.5709 0.8866 0.5024; 0.0709 0.1106 0.5024; 0.0709 0.6105 0.4976; 0.5709 0.3866 0.4976; 0.4137 0.6167 0.4057; 0.9137 0.3802 0.4057; 0.9249 0.8659 0.4035; 0.4248 0.1310 0.4035; 0.5596 0.9026 0.3120; 0.0595 0.0937 0.3119", "Ge": "0.2618 0.3833 0.6418; 0.7618 0.6138 0.6418; 0.2406 0.8525 0.5476; 0.7406 0.1447 0.5476; 0.7406 0.6446 0.4524; 0.2406 0.3524 0.4524; 0.2617 0.8831 0.3582; 0.7617 0.1135 0.3582"}}, "run_times": ["a crystal's r²SCAN+rVV10 relaxation in VASP, with steps from PET-MAD, 2 runs (6 to 12 atoms): 347 to 884 s each on 16 vCPUs (AMD EPYC).", "a search of the faces with the learned potential PET-MAD, 2 runs (24 atoms): 69 to 109 s each on 16 vCPUs (AMD EPYC).", "a film's r²SCAN+rVV10 relaxation in VASP, with steps from PET-MAD (24 atoms): 325 s on 16 vCPUs (AMD EPYC).", "a film's single points in VASP, in r²SCAN+rVV10, r²SCAN, PBEsol and the LDA, with Bader's charges by critic2 (24 atoms): 468 s on 16 vCPUs (AMD EPYC).", "a film's one-shot HSE06 single point in VASP, after one in r²SCAN+rVV10 (24 atoms): 590 s on 16 vCPUs (Intel Xeon).", "a crystal's single points in VASP, in r²SCAN+rVV10, r²SCAN, PBEsol and the LDA, with Bader's charges by critic2 (12 atoms): 358 s on 8 vCPUs (Intel Xeon).", "a crystal's one-shot HSE06 single point in VASP, after one in r²SCAN+rVV10, 3 runs (6 to 12 atoms): 287 to 1,395 s each on 16 vCPUs (AMD EPYC, Intel Xeon).", "a crystal's single points in VASP, in r²SCAN+rVV10, r²SCAN, PBEsol and the LDA, with Bader's charges by critic2, 2 runs (6 to 12 atoms): 267 to 441 s each on 16 vCPUs (AMD EPYC)."]}